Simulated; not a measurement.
{"formula": "K2Li3IrO6", "space_group": "C2/m", "property": "band gap", "method": {"name": "HSE06, without phonons or spin–orbit coupling", "program": "The DFT code (and the DFT code for the ground state's spin–orbit coupling)", "known_error": "In our one test on a magnet of a 4d or 5d metal HSE06's gap was about 2 eV wider than the measured one, and in 44 magnetic insulators of 3d metals it missed by 0.7 eV on average."}, "notes": ["Whether the gap is direct is judged in the zone of the magnetic cell, which is twice as large as the crystal's primitive cell and folds its bands.", "HSE06 with spin–orbit coupling isn't set up here for magnets.", "Spin–orbit coupling, which is left out, may change this gap.", "An atomic sphere holds only a third to three quarters of a 4d or 5d ion's spin.", "The remaining notes are on the crystal's structure and ground state.", "The ground state's two gaps alone don't show whether spin–orbit coupling has inverted the bands.", "The magnetic orders were compared without spin–orbit coupling, which is strong on Ir, and can change which is lowest.", "r²SCAN can choose the wrong magnetic order, or give one to a crystal that really has none."], "caution": "Some of these results are doubtful; see the notes after them.", "values": {"band_gap_eV": 1.25, "gap_type": "direct", "least_direct_gap_eV": 1.25, "band_gap_with_spin_orbit_eV": null, "sizes_of_the_largest_moments_within_atomic_spheres_μB": {"Ir": 0.83, "O": 0.19}}, "structure": {"cell": {"a": 5.716, "b": 11.657, "c": 5.025, "beta": 111.76}, "sites": [["K", "4g", 0, 0.1815, 0], ["Li", "2c", 0, 0, 0.5], ["Li", "4h", 0, 0.398, 0.5], ["Ir", "2b", 0, 0.5, 0], ["O", "4i", 0.2842, 0, 0.2157], ["O", "8j", 0.1979, 0.3857, 0.2575]], "relaxed_in": "r²SCAN", "starting_structure": "a calculated one from the Alexandria database"}, "ground_state": {"method": "r²SCAN", "program": "The DFT code, and the DFT code for spin–orbit coupling, in r²SCAN's locally collinear form", "energy_above_hull_meV_per_atom": 83, "band_gap_eV": 0.08, "band_gap_with_spin_orbit_eV": 0.17, "magnetic_order": "antiferromagnetic", "kind_of_order_is_decided_in_this_method": false}, "notes_on_the_results": {"notes": ["HSE06 can hold up moments and open a false gap in a compound of a 4d or 5d metal that is really a metal, as many ruthenates and molybdates are.", "The remaining notes are on the crystal's structure and ground state.", "The magnetic order is undecided, since the lowest states are too close to rank with confidence.", "The two runs' gaps are 0.17 eV with the coupling and 0.09 eV without it. The gap with the coupling is given as it stands, so its difference from the ground state's own gap includes the change of PAW data. The spins' common axis was held where it started, and another may be lower in energy.", "With spin–orbit coupling, Ir's spin density can point many ways within each atom, and r²SCAN has no unique form for that. The run with it takes the locally collinear form, which follows the spin's direction at each point. The gap and Ir's spin can depend strongly on that choice, and on the code. The projected form, which is the DFT code's default and takes only the spin along one axis, tends to give narrower gaps, and the multicollinear form wider ones. None is known to be the most accurate."]}, "run_times": {"this_property": ["HSE06 single point with band energies, 2 runs (24 atoms, 24 k-points, spin-polarised): 13 min (bands at 8 k-points) and 14 min (bands at 7 k-points) on 16 vCPUs (Intel Xeon)."]}}